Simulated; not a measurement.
{"formula": "YMgAu2", "space_group": "Fm-3m", "property": "Mössbauer parameters", "of": {"nucleus": "197Au"}, "method": {"name": "r²SCAN", "program": "dft", "known_error": "In our tests on ten salts, and no alloy, its splittings missed the measured ones by 0.4 mm/s on average, and by as much where they were small."}, "notes": ["The parameters are for atoms at rest. They are calculated with harder PAW data than usual. Velocities are for the γ ray of 77.3 keV.", "The line was fitted to shifts from −1.47 to +2.45 mm/s, so one outside that range may be further off.", "The values leave out spin–orbit coupling."], "caution": "The crystal's structure or ground state is in some doubt; see the notes after the results.", "structure": {"cell": {"a": 6.897}, "sites": [["Y", "4a", 0, 0, 0], ["Mg", "4b", 0.5, 0.5, 0.5], ["Au", "8c", 0.25, 0.25, 0.25]], "relaxed_in": "r²SCAN", "starting_structure": "a calculated one from the Materials Project"}, "values": {"sites": {"Au": {"isomer_shift_mm_per_s": null, "quadrupole_splitting_mm_per_s": 0}}}, "ground_state": {"method": "r²SCAN", "program": "dft", "energy_above_hull_meV_per_atom": 9, "magnetic_order": "none"}, "notes_on_the_results": {"notes": ["At Au the isomer shift comes out as +5.72 mm/s.", "By Löwdin's projections, Au's d orbitals hold 9.69 electrons. These counts move charge from anions to cations, so they compare only between sites with like neighbours, and to about 0.03 electron.", "The isomer shift is against a source in Pt, from the density at the nucleus by a straight line that is fitted to the measured shifts of 12 sites. It misses those by nearly a fifth of their range, so the shift isn't given as a value.", "The remaining notes are on the crystal's structure and ground state.", "The crystal lies 9 meV per atom above another structure of this formula, one from OQMD in space group P6_3/mmc."]}, "run_times": {"this_property": ["r²SCAN single point with electric field gradients, 2 runs (4 atoms, 800 eV cutoff): 22 s (17×17×17 k-mesh) and 34 s (23×23×23 k-mesh) on 4 vCPUs (AMD EPYC).", "r²SCAN single point (4 atoms, 14×14×14 k-mesh): 10 s on 4 vCPUs (AMD EPYC).", "Together these used 4.4 vCPU-minutes."]}}